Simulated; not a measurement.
{"formula": "MoCl5", "space_group": "P-1", "property": "orbital make-up of the electronic states", "method": {"name": "r²SCAN+U+rVV10 (U = 2.7 eV on Mo), with Löwdin's projections of the states", "program": "our DFT code", "known_error": "In our tests on eleven compounds of Cr to Ni, VASP's U, which acts on other orbitals than our DFT code's, gave the d states 1 to 9 points more of the valence edge, in one made the lowest empty state another band's, and moved the d states' centre up by up to 0.4 eV and the anion's p down by up to 0.6 in the five where those were compared, while another choice of orbitals often changes a share by 10 to 60% of itself."}, "notes": ["Our DFT code projects the states on free atoms' orbitals, made orthogonal by Löwdin's method, and our own script averages over energy, so counts and shares are approximate.", "A shell's centre is the mean energy of the middle 80% of its filled states, over all its element's atoms, and its marks are the means around their 10% and 90% points. Its count includes its share of the bonds, so a formally empty shell has one too.", "Energies are from the valence-band top, and states are counted down to −17 eV. A shell may have gaps between its marks, so its centre is a mean and needn't be a level. Weight in a distant band can pull a mark far out, and the centre too.", "The U lowers the filled states of the shell that it acts on and raises the empty ones, so these figures depend on its size.", "The shares of the highest filled and the lowest empty state are means over any states that are degenerate with them. Those within 0.3 eV can differ, since a flatter band nearby can outweigh that state.", "The rest of the states lies in shells that aren't named, such as most elements' outer s, or in no orbital, as between the atoms. Most metals' empty p shells aren't projected on, so their neighbours' counts and shares take in part of that weight.", "The remaining notes are on the crystal's structure and ground state.", "r²SCAN+U+rVV10 can choose the wrong magnetic order, or give one to a crystal that really has none."], "caution": "The crystal's structure or ground state is in some doubt; see the notes after the results.", "values": {"filled_shells": {"Mo 4d": {"electrons_per_atom": 4.4, "centre_eV": null, "lower_mark_eV": null, "upper_mark_eV": -1.5}, "Cl 3p": {"electrons_per_atom": 5.2, "centre_eV": -2.49, "lower_mark_eV": -4.5, "upper_mark_eV": -1.0}}, "shares_within_0.3_eV_of_the_valence_band_top_percent": {"Cl 3p": 67, "Mo 4d": 31, "the rest": 2}, "shares_within_0.3_eV_of_the_conduction_band_bottom_percent": {"Mo 4d": 58, "Cl 3p": 40, "the rest": 2}, "shares_of_the_highest_filled_state_percent": {"Cl 3p": 69, "Mo 4d": 30, "the rest": 1}, "shares_of_the_lowest_empty_state_percent": {"Mo 4d": 62, "Cl 3p": 35, "the rest": 3}, "other_spins_edge_below_the_valence_band_top_eV": 0.83, "other_spins_edge_above_the_conduction_band_bottom_eV": 0.83, "top_and_bottom_have_opposite_spins": false}, "structure": {"cell": {"a": 6.039, "b": 6.549, "c": 8.998, "alpha": 108.37, "beta": 90.77, "gamma": 115.96}, "sites": [["Mo", "2i", 0.1035, 0.2133, 0.2168], ["Cl", "2i", 0.0631, 0.8079, 0.5603], ["Cl", "2i", 0.1283, 0.6291, 0.8568], ["Cl", "2i", 0.2547, 0.1957, 0.9549], ["Cl", "2i", 0.301, 0.9953, 0.2385], ["Cl", "2i", 0.4398, 0.5807, 0.3429]], "relaxed_in": "r²SCAN+U+rVV10 (U = 2.7 eV on Mo)", "starting_structure": "a measured one from the Crystallography Open Database"}, "ground_state": {"method": "r²SCAN+U+rVV10", "program": "our DFT code", "energy_above_hull_meV_per_atom": 0, "magnetic_order": "ferromagnetic", "kind_of_order_is_decided_in_this_method": false}, "notes_on_the_results": {"notes": ["Part of Mo 4d lies far down, among the s bands, which pull its lower mark down to −9.4 eV, and can pull its centre too, which comes out at −3.99 eV, so neither is given as a value.", "The remaining notes are on the crystal's structure and ground state.", "The magnetic order is undecided, since the lowest states are too close to rank with confidence.", "The gap depends on the order: in r²SCAN+U+rVV10 and on the same k-points, another state, with opposed spins and no net moment, has a gap that is 0.21 eV wider.", "The electrons with a U may settle in several states, and this is the lowest that a search found in this cell.", "A U works against bonds between atoms of Mo or W, and favours moments in their place. In this crystal, atoms of Mo or W have moments, and their polyhedra share edges or faces. Not all such neighbours really bond. But if these do, their moments, their couplings and the gap may be false, and a form with shorter bonds may be more stable.", "The gap in r²SCAN+U+rVV10 may be too narrow, but a U on Mo or W can also open a gap in a crystal that is really a metal."]}, "run_times": {"this_property": ["Our DFT code, r²SCAN+U+rVV10 single point with density of states (12 atoms, 144 k-points, 770-point k-mesh for the density of states, spin-polarised): 95 s on 16 vCPUs (AMD EPYC)."]}}